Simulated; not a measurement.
{"formula": "NaHI2", "space_group": "Pnma", "property": "orbital make-up of the electronic states", "method": {"name": "r²SCAN+rVV10, with Löwdin's projections of the states", "program": "our DFT code", "known_error": "In our tests on 61 crystals, our DFT code and VASP agreed within 0.05 eV on a centre and 1 point on a share nine times in ten, but another choice of orbitals often changes a share by 10 to 60% of itself, and typically moves a centre by 0.1 eV, or by 0.3 for an early metal's d and 0.7 for a metal's p."}, "notes": ["Our DFT code projects the states on free atoms' orbitals, made orthogonal by Löwdin's method, and our own script averages over energy, so counts and shares are approximate.", "A shell's centre is the mean energy of the middle 80% of its filled states, over all its element's atoms, and its marks are the means around their 10% and 90% points. Its count includes its share of the bonds, so a formally empty shell has one too.", "Energies are from the valence-band top, and states are counted down to −12 eV, or −17 for I 5p. A shell may have gaps between its marks, so its centre is a mean and needn't be a level. Weight in a distant band can pull a mark far out, and the centre too.", "The shares of the highest filled and the lowest empty state are means over any states that are degenerate with them. Those within 0.3 eV can differ, since a flatter band nearby can outweigh that state.", "The rest of the states lies in shells that aren't named, such as most elements' outer s, or in no orbital, as between the atoms. Most metals' empty p shells aren't projected on, so their neighbours' counts and shares take in part of that weight.", "These states are calculated without spin–orbit coupling, which would split I 5p.", "The remaining notes are on the crystal's structure and ground state.", "The gap of a halide in r²SCAN+rVV10 is typically 25 to 35% too narrow, by our tests.", "With spin–orbit coupling a gap in r²SCAN+rVV10 is usually too narrow, so it needn't be nearer the real one than the gap without."], "structure": {"cell": {"a": 15.891, "b": 4.574, "c": 6.786}, "sites": [["Na", "4c", 0.1246, 0.25, 0.0248], ["H", "4c", 0.375, 0.25, 0.0184], ["I", "4c", 0.3017, 0.25, 0.8072], ["I", "4c", 0.448, 0.25, 0.2537]], "relaxed_in": "r²SCAN+rVV10", "starting_structure": "a calculated one from the Alexandria database"}, "values": {"filled_shells": {"H 1s": {"electrons_per_atom": 0.8, "centre_eV": -5.26, "lower_mark_eV": -11.9, "upper_mark_eV": -4.4}, "I 5p": {"electrons_per_atom": 5.4, "centre_eV": -1.1, "lower_mark_eV": -3.4, "upper_mark_eV": -0.3}}, "shares_within_0.3_eV_of_the_valence_band_top_percent": {"I 5p": 99, "the rest": 1}, "shares_within_0.3_eV_of_the_conduction_band_bottom_percent": {"H 1s": 36, "I 5p": 32, "the rest": 32}, "shares_of_the_highest_filled_state_percent": {"I 5p": 100}, "shares_of_the_lowest_empty_state_percent": {"H 1s": 36, "I 5p": 30, "the rest": 34}}, "ground_state": {"method": "r²SCAN+rVV10", "program": "our DFT code", "energy_above_hull_meV_per_atom": 38, "magnetic_order": "none"}, "run_times": {"this_property": ["Our DFT code, r²SCAN+rVV10 single point with density of states (16 atoms, 72 k-points, 384-point k-mesh for the density of states): 68 s on 16 vCPUs (Intel Xeon)."]}}